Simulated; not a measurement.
{"formula": "Rb4Mg3VF12", "space_group": "Im-3m", "property": "magnetocrystalline anisotropy and orbital moments", "method": {"name": "r²SCAN with spin–orbit coupling, by second variation with a local stand-in for r²SCAN's exchange–correlation kernel in the spins' response", "program": "dft", "known_error": "We haven't tested its orbital moments against measurements."}, "notes": ["These values belong to the calculated collinear order, which may well not be the real one, and another order would have others.", "The crystal and its order are cubic, so to second order in the coupling no direction is favoured. The fourth-order constant that is left isn't calculated.", "Orbital moments are means over a site's atoms, within atomic spheres, in second variation, and positive where parallel to the atom's spin.", "The finest k-mesh has 32 points, with 153 empty bands and a smearing of 0.05 eV.", "The remaining notes are on the crystal's structure and ground state.", "In our tests on five chlorides and bromides, the gap in r²SCAN with a U was up to 1.5 eV too narrow. We have tested no fluoride, whose gap may be several eV too narrow.", "r²SCAN+U can choose the wrong magnetic order, or give one to a crystal that really has none."], "caution": "The crystal's structure or ground state is in some doubt; see the notes after the results.", "values": {"anisotropy_constant_MJ_per_m3": null, "spin_magnetisation_T": 0.13, "orbital_moments_μB": {"spins along a": {"V": -0.026}}}, "structure": {"cell": {"a": 8.18}, "sites": [["Rb", "8c", 0.25, 0.25, 0.25], ["Mg", "6b", 0, 0.5, 0.5], ["V", "2a", 0, 0, 0], ["F", "12d", 0.25, 0, 0.5], ["F", "12e", 0.2566, 0, 0]], "relaxed_in": "r²SCAN+U (U = 1 eV on V)", "starting_structure": "a calculated one from the Alexandria database"}, "ground_state": {"method": "r²SCAN+U", "program": "dft", "energy_above_hull_meV_per_atom": 1, "magnetic_order": "ferromagnetic", "kind_of_order_is_decided_in_this_method": false}, "notes_on_the_results": {"notes": ["Spin–orbit coupling is added to the collinear state by second variation. In r²SCAN the spin moments within atomic spheres are V 2.28 μB. This calculation leaves out the U, so its moments and gap differ from the ground state's. Without spin–orbit coupling, and on a rough k-mesh, the gap is about 3.1 eV.", "The remaining notes are on the crystal's structure and ground state.", "The magnetic order is undecided, since the lowest states are too close to rank with confidence. The spins lie 7.1 Å or more apart and hardly couple, so they would be paramagnetic at all but the lowest temperatures.", "The gap depends on the order: in r²SCAN+U and on the same k-points, another state, with opposed spins and no net moment, has a gap that is 0.09 eV wider."]}, "run_times": {"this_property": ["r²SCAN single point with force-theorem magnetic anisotropy (20 atoms, 32 k-points, spin-polarised): 73 s on 4 vCPUs (Intel Xeon)."]}}